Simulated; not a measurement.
{"formula": "C2H2CaO4", "space_group": "P4_32_12", "property": "effective masses", "method": {"name": "r²SCAN+rVV10 without spin–orbit coupling or phonons, as the bare bands' conductivity masses, averaged over each edge's carriers at 300 K", "program": "The DFT code and BoltzTraP2 26.3.1"}, "notes": ["A carrier's mass is the harmonic mean over directions.", "The distance to the next band is the least at one k-point, among the states within 0.1 eV of the edge.", "The remaining notes are on the crystal's structure and ground state.", "The gap in r²SCAN+rVV10 is typically 20 to 30% too narrow, by our tests."], "caution": "Some of these results are doubtful; see the notes after them.", "structure": {"cell": {"a": 6.793, "c": 8.912}, "sites": [["Ca", "4a", 0.211, 0.211, 0], ["H", "8b", 0.1086, 0.6733, 0.1855], ["C", "8b", 0.1806, 0.701, 0.0766], ["O", "8b", 0.0552, 0.2784, 0.245], ["O", "8b", 0.1251, 0.7843, 0.4612]], "relaxed_in": "r²SCAN+rVV10", "starting_structure": "a measured one from the Crystallography Open Database"}, "values": {"electron_mass_mₑ": 3.3, "electron_masses_by_direction_mₑ": {"in the ab plane": 3.1, "along c": 3.8}, "electron_density_of_states_mass_mₑ": 6.9, "effective_density_of_conduction_states_at_300_K_per_cm3": 4.6e+20, "conduction_bottom_at": "M", "distance_to_the_next_conduction_band_eV": 0.0, "hole_mass_mₑ": 9.2, "hole_masses_by_direction_mₑ": {"in the ab plane": 9.9, "along c": 8.1}, "hole_density_of_states_mass_mₑ": 11, "effective_density_of_valence_states_at_300_K_per_cm3": 8.6e+20, "valence_top_at": "Γ", "distance_to_the_next_valence_band_eV": 0.0}, "ground_state": {"method": "r²SCAN+rVV10", "program": "dft", "energy_above_hull_meV_per_atom": 147, "magnetic_order": "none"}, "notes_on_the_results": {"notes": ["Two bands meet at the conduction bottom."], "on_the_method": {"known_error": "We have no test on bands as narrow as its electrons' and holes', whose masses depend strongly on the functional, and whose real carriers often hop as small polarons."}}, "run_times": {"this_property": ["r²SCAN+rVV10 single point with band energies, 6 runs (36 atoms, 36 k-points): from 18 s (bands at 24 k-points) to 3.1 min (bands at 320 k-points) on 16 vCPUs (AMD EPYC), summing to 6.6 min.", "r²SCAN+rVV10 single point with band energies (36 atoms, 36 k-points, bands at 2 k-points): 21 s on 4 vCPUs (AMD EPYC).", "BoltzTraP2, band interpolation and Boltzmann transport (36 atoms, 13 bands, 423 irreducible k-points): 13 s on 4 vCPUs (Intel Xeon).", "Together these used 1.8 vCPU-hours."]}}